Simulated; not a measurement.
{"step": "Zn(C2H5)2* → Zn(C2H5)* + C2H5*", "covered_by": "Cl*, 6 in the cell, or 5.9 a nm²", "face": "Ru(0001)", "about": "Part of a network of reactions for the thermal atomic layer deposition of Ru on itself. The slab was cut from the crystal at rev-vdW-DF2's lattice (a = 2.711, c = 4.276 Å), and is 6.4 Å thick, with its lowest 50% of atoms held. In rev-vdW-DF2's tests of this slab with Cl, CO and an adatom, a finer k-mesh than the energies' moved an energy of adsorption by up to 0.01 eV (0.5%), a wider cell (where the site was the same) by 0.01 eV (0.6%), and more held layers by 0.07 eV (3.3%), where the percentages are of those energies' mean size.", "method": "Plane-wave PAW DFT in our DFT code. rev-vdW-DF2 made the structures and vibrations, from starts that learned potentials proposed, and r²SCAN+rVV10, optB88-vdW and RPBE are single points on those structures. optB88-vdW is close kin to rev-vdW-DF2, so their agreement shows little. RPBE has no dispersion, so it binds large fragments too weakly, to the slab and to each other. A star marks what is adsorbed. Energies are electronic, with no zero-point energy unless they say so. PET-MAD ran with D3 dispersion. The slab is Ru64, with its lowest 32 atoms held, in a cell of 1.02 nm² by 25 Å, with a dipole correction. Its k-mesh is 2×2 shifted for structures and 3×3 shifted for energies, which are extrapolated from a Gaussian smearing of 0.2 eV. Each energy had a search for lower electronic states. rev-vdW-DF2's also tested for a magnet, and the other methods have spin only where it found one. In a bond or a structure the slab's atoms are marked (s) and the layer's (l), and z is from the slab's highest atom under the layer alone. Atoms count as bonded within 1.22 times the sum of their covalent radii plus 0.1 Å, and hollows of different stacking aren't told apart. Wavenumbers are with the slab held still, so by the reduced mass the stretch of a bond to one of its atoms is too low, by up to about half where that atom is much the lighter. The layer is held still too, so the stretch of a heavy atom's bond to one of its light atoms can be several times too low. The layer's copies are spectators, and whatever the equation names is added to them. Every structure has that same count, which stay whole on the slab but are arranged anew, and its energy is taken against the layer alone, as its own search arranged it, which needn't be the lowest way. What is added can squeeze the spectators into the rest of a small cell, which can cost more than on a wide face at this coverage. Only a metal atom that is added, bare or in a complex, may bond to spectators, and not if one of its ligands is their like. Any other bond to one counts as another species, and so as another step. Whether such a layer would form, or last at a process's temperature, isn't tested here. Each reactant and product is at its lowest found, in a cell of its own with the whole layer. But Zn(C2H5)2* was sought by landing the free molecule, so a lower form may lie behind a barrier. A path may pass through such a form, and the values still count from the given one.", "the_layer_alone_in_rev-vdW-DF2": {"copies_by_their_bonds": {"Cl to 3 Ru": 4, "Cl to 2 Ru": 2}}, "search": "The learned potential PET-MAD began 18 scans and 40 guesses with the bonds half made, tried tops in 64 further arrangements of the spectators, and refined the lowest. DFT tried 4 of its lowest paths, and a lower one may exist. Moves between sites, of the spectators too, are taken to be faster than the step.", "known_errors": ["Against 15 barriers of small molecules on Ru, Rh, Ir and NiAl, derived from measurements (three are those of functionals that match molecular beams, one of them RPBE), the mean absolute error was 0.41 eV (46% of the mean size) in rev-vdW-DF2, 0.50 (55%) in r²SCAN+rVV10, 0.35 (39%) in optB88-vdW and 0.16 (18%) in RPBE. On average rev-vdW-DF2 put the 7 from the gas 0.56 eV (77%) too low, the 5 splittings on the surface 0.29 eV (31%) too low and the 3 recombinations 0.28 eV (22%) too high. In rev-vdW-DF2, 29 differences between them of over 0.2 eV (0.87 on average) were 58% off, and 86% had the right sign. So rev-vdW-DF2 missed our pass mark (0.2 eV and 25%, with differences under 50% off and 85% right in sign). RPBE met it. Trends between faces are barely tested. No measured case had a halogen, a precursor or a large ligand, or was on Mo or a silicide.", "In all 26 whole reactions that were checked against tabulated enthalpies (of metal halides, carbonyls and RuO₄), all four methods put the way from the gaseous precursor to the film too far uphill, by a mean 1.6 to 1.9 eV a molecule (47% to 57% of the mean size). Their spread doesn't show this error, and how it's shared among the steps is unknown.", "That check is of clean faces. Among spectators only two values were checked, water's binding among O on Ru and CO's barrier to burning among O on Rh (with 0.44 of a layer, against the measured 0.5), and the mean absolute error was 0.18 eV (20% of the mean size) in rev-vdW-DF2, 0.33 (37%) in r²SCAN+rVV10, 0.18 (21%) in optB88-vdW and 0.27 (30%) in RPBE. These are too few for a pass.", "A lower arrangement may exist. A fragment that is no step's reactant has seldom had such a start.", "Of 161 random states and tops on covered faces, a search twice as long from another seed found one lower by over 0.1 eV for 29 (18%), by 1.12 eV at most, and only a higher one for 25. It found one for 1 of the 2 that had none.", "In 14 random cases with no spin in the narrower cells, VASP's r²SCAN+rVV10 gave the saddles' heights over their two ends within 0.008 eV of this program's on average (1.0% of their mean size), and 0.04 eV at worst."], "outcome": "In DFT a rough band between a minimum of the reactants and one of the products showed no saddle above both, so the top is the highest minimum on it.", "top_above_the_free_molecule_eV": {"covered": {"rev-vdW-DF2": -1.02, "r²SCAN+rVV10": -1.33, "optB88-vdW": -1.15, "RPBE": 0.66, "range": "1.99 eV, 191% of their mean size (0.31 eV without RPBE)", "signs": "differ, but only by RPBE's"}, "clean": {"rev-vdW-DF2": -1.21, "r²SCAN+rVV10": -1.6, "optB88-vdW": -1.26, "RPBE": 0.18}}, "rise_of_the_top_from_the_clean_face_eV": {"rev-vdW-DF2": 0.19, "r²SCAN+rVV10": 0.27, "optB88-vdW": 0.11, "RPBE": 0.48, "range": "0.37 eV, 141% of their mean size (0.16 eV without RPBE)", "signs": "agree"}, "entrance": "PET-MAD pressed the molecule through the layer onto the slab and lifted it off in several ways, and DFT relaxed only the highest point of the lowest one or two, with the height of its centre held and springs that keep its bonds from stretching far, which can raise it. A point whose layer then moved by over 0.8 Å is passed over, so the easiest way in may be lower. It lay 2.0 Å from the slab, and at -0.49 eV against the free molecule in rev-vdW-DF2. So no clear barrier over the gas was seen, but the potential may hide one further in. The layer moved by up to 0.5 Å in that relaxation, so a point further in may lie higher.", "in_rev-vdW-DF2": {"apart": {"C2H5*": "C to 1 Ru"}, "along_the_path": {"before": {"eV_against_the_top_on_the_structures_mesh": 0.0, "parting_Zn1–C9_Å": 2.34, "bonded": "Zn to 3 Ru; C to 1 Ru"}, "top": {"eV_against_the_top_on_the_structures_mesh": 0.0, "parting_Zn1–C9_Å": 2.34, "bonded": "Zn to 3 Ru; C to 1 Ru"}, "after": {"eV_against_the_top_on_the_structures_mesh": -0.29, "parting_Zn1–C9_Å": 3.64, "bonded": "Zn to 3 Ru; C to 1 Ru"}}, "at_the_top": {"bonds_to_the_slab_Å": {"Zn1–Ru(s)": [2.57, 2.73, 2.74], "C9–Ru(s)": [2.28]}, "own_bonds_Å": {"Zn1–C2": 1.99, "C2–C5": 1.52, "Zn1–C9": 2.34, "C9–C12": 1.53}, "bader_charge_e": 0.16, "bader_charges_e": {"Zn1": 0.62, "C2": -0.25, "C5": 0.04, "C9": -0.28, "C12": 0.02}, "work_function_eV": {"the_layer_alone": 5.26, "with_it": 5.01}, "wavenumbers_cm-1": "32 35 67 87 98 112 130 162 180 205 231 240 245 347 478 509 631 855 897 932 934 964 989 1115 1129 1180 1203 1357 1359 1378 1404 1427 1435 1440 1441 2813 2909 2912 2920 2948 2967 2991 2994 3010 3023", "to_the_nearest_spectators_Å": ["H11–Cl(l) 2.65", "H13–Cl(l) 2.76", "Zn1–Cl(l) 2.99"], "structure_Å": "Zn1 0.00 0.00 2.17; C2 0.65 0.95 3.80; H3 1.31 1.75 3.43; H4 -0.24 1.43 4.24; C5 1.37 0.04 4.79; H6 0.74 -0.79 5.13; H7 1.68 0.61 5.68; H8 2.29 -0.40 4.35; C9 -1.80 -1.49 2.35; H10 -0.89 -1.88 2.87; H11 -2.35 -2.43 2.18; C12 -2.62 -0.61 3.29; H13 -3.50 -0.17 2.80; H14 -2.05 0.23 3.72; H15 -2.99 -1.21 4.14; Ru(s) -1.50 -1.04 0.14; Ru(s) 1.23 -1.10 0.01; Ru(s) -0.13 1.32 -0.03; Cl(l) -3.61 -4.76 2.07; Cl(l) -5.46 -1.90 1.93; Cl(l) 2.03 -2.20 2.06"}}, "notes": ["In rev-vdW-DF2 the minimum just before the top lies 0.21 eV below the lowest state that the reactant's own search found, so no energy or rate is taken from that state.", "The clean face's top is no saddle."], "run_times": ["a search for a fragment's layers with the learned potential PET-MAD (77 atoms): 969 s on 16 vCPUs (AMD EPYC).", "anneals by molecular dynamics, and relaxations with a learned potential, and not DFT (70 atoms): 92 s on one shared H100.", "relaxations with a learned potential, and not DFT (70 atoms): 1 s on one shared H100.", "rev-vdW-DF2 relaxation of a slab in our DFT code, 4 runs (70 atoms): 33 to 39 s each on 16 vCPUs (AMD EPYC).", "rev-vdW-DF2 single point on a slab in our DFT code, with a search for lower electronic states, 4 runs (70 to 85 atoms): 27 to 350 s each on 16 vCPUs (AMD EPYC, Intel Xeon).", "a search for a fragment's poses with the learned potential PET-MAD (79 atoms): 1,328 s on 16 vCPUs (AMD EPYC).", "a search for a step's saddles with the learned potential PET-MAD, 2 runs (79 to 85 atoms): 1,539 to 1,865 s each on 16 vCPUs (Intel Xeon).", "a search for a fragment's poses among spectators with the learned potential PET-MAD (85 atoms): 1,011 s on 16 vCPUs (AMD EPYC).", "rev-vdW-DF2 search for a saddle and its ends in our DFT code, with the learned potential PET-MAD choosing the steps (85 atoms): 904 s on 16 vCPUs (AMD EPYC).", "r²SCAN+rVV10 single point on a slab in our DFT code, with a search for lower electronic states, 2 runs (70 to 85 atoms): 141 to 211 s each on 16 vCPUs (AMD EPYC).", "optB88-vdW single point on a slab in our DFT code, with a search for lower electronic states, 2 runs (70 to 85 atoms): 41 to 111 s each on 16 vCPUs (AMD EPYC, Intel Xeon).", "RPBE single point on a slab in our DFT code, with a search for lower electronic states, 2 runs (70 to 85 atoms): 38 to 57 s each on 16 vCPUs (AMD EPYC).", "rev-vdW-DF2 force constants of an adsorbate by finite differences in our DFT code, 3 runs (85 atoms): 476 to 913 s each on 16 vCPUs (AMD EPYC, Intel Xeon)."]}